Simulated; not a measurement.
{"what": "The passage of one Hf atom through monolayer 1T-PtS₂ with no defect.", "series": ["Metals through monolayer 1T-PtS₂ with no defect (the metal changes)", "Hf through openings in monolayer 1T-PtS₂ (the opening changes)", "Hf through sheets with no defect (the sheet changes)"], "method": "Plane-wave PAW DFT in our DFT code, with a smooth cutoff about 570 eV, Gaussian smearing of 0.01 eV, a dipole correction and a search for lower electronic states at each minimum and top. Structures, and every value that names no other method, are from r²SCAN+rVV10 on Γ alone, at its own lattice constant. The values of HSE06+rVV10, rev-vdW-DF2, RPBE are single points at those structures, and not their own minima or saddles. HSE06's rVV10 has our DFT code's own fitted damping. RPBE has no dispersion. Each value under energies includes the change that r²SCAN+rVV10 gave on a Γ-centred 3×3 k-mesh. The periodic cell is neutral, with one guest, and the sheet free-standing, with no substrate, metal film or field. Energies are static, with no zero-point or thermal terms, and with collinear spin and no spin–orbit coupling.", "search": "The learned potential PET-MAD-S 1.6 proposed the structures: it dropped the atom on up to ten spots of each face (or of one, where they're alike) and put it at 16 random places in the sheet, all within 2.4 Å of the cell's middle, and relaxed 2 ways through, of which 1 had its minima relaxed in DFT. The minima and tops given here were then relaxed in r²SCAN+rVV10, with every atom free and the cell fixed, the tops by a climbing elastic band. The atom was also dropped on any of the usual sites that those lacked, and straight over the potential's best landing, in r²SCAN+rVV10 itself. The path is the lowest over all those hops, which may be joined through copies by symmetry. Hops that looked far lower than the highest weren't climbed. No search was made for a path on which one of the sheet's atoms goes on in the guest's place, so a lower route may exist.", "lab_check": "The barriers are unchecked, as we found no measured one for a metal's passage through a known opening. Against related measurements, mostly on supported sheets or bulk crystals, r²SCAN+rVV10 missed two of our marks. Taking a top under the free atom's energy plus 0.3 eV as passable, it gave 4 of 5 reported outcomes (3 of them inferred with DFT's help), but not the only one that was blocked, Au at bilayer silica. For K on graphene it gave a binding 46% (0.46 eV) stronger, and a height just over 7% lower, than those on graphite, against marks of 25% and 7%. It met our marks on 6 bond lengths in graphene's holes (1.2% off on average; 4 are EXAFS fits of N-doped carbon powders) and on adatoms' sites and magnetism (5 of 6 right, but not Co's site).", "known_errors": "The search can miss a lower path or minimum. A second one, with other random starts and twice the effort, moved 5 of 58 random cases' barriers by over 0.1 eV: one down by 0.4 eV (53%), and four up by 8 to 14%. Another learned potential led DFT to a barrier over 0.1 eV lower in 2 of 27 (by 4 to 5%), and to such a deeper minimum in 1 of 28 (by 7% of its binding). Cells about twice as large moved 10 barriers by 0.05 eV on average (1.5% of their mean, but 45% of the smallest), and their binding energies by up to 7%, though the cases that depend most on the k-mesh weren't among them. In 4 cases VASP, on the same structures, differed by up to 0.02 eV in the barrier (at most 8%) and up to 0.13 eV in the binding energy (29% of that one).", "definitions": "A minimum counts if the guest has pulled none of the sheet's atoms from its place, or else only where no other was found. A landing is the lowest such one that an atom dropped from that side relaxed into, which can lie within the sheet, or at which the proposed paths stopped at over 1.8 Å from the middle on that side, if the way from there has the same top. A barrier is the path's top over that landing, so it leaves out the energy to get away again afterwards. The binding energy is the free atom's and the empty sheet's, less that of the deepest minimum that counts, which needn't lie on the path. A height is over the sheet's middle plane, as that lies about the atom. The solid metal is hcp Hf.", "empty_sheet": {"cell": "Pt16S32", "unstrained_lattice_constant_A": 3.524, "faces_are_alike": true, "widest_straight_channel_radius_to_the_nuclei_A": 1.16, "cell_moment_muB": {"r²SCAN+rVV10": 0.0, "HSE06+rVV10": 0.0, "rev-vdW-DF2": 0.0, "RPBE": 0.0}, "highest_filled_and_lowest_empty_level_from_the_upper_vacuum_eV": {"r²SCAN+rVV10": [-6.82, -4.58], "HSE06+rVV10": [-7.11, -4.36]}}, "free_atom_moment_muB": {"r²SCAN+rVV10": 2.0, "HSE06+rVV10": 2.0, "rev-vdW-DF2": 2.0, "RPBE": 2.0}, "outcome": "A trap lies on the path, out of which the atom has to climb about 2.9 eV in r²SCAN+rVV10, more than the barrier from above. In its deepest minimum the guest has taken the site of one Pt, which it has pushed 2.1 Å away. That minimum still counts, as that atom keeps at least half of its bonds.", "energies": {"barrier_from_above_eV": {"r²SCAN+rVV10": 0.46, "HSE06+rVV10": 0.54, "rev-vdW-DF2": 0.37, "RPBE": 0.18}, "binding_energy_eV": {"r²SCAN+rVV10": 8.4, "HSE06+rVV10": 8.36, "rev-vdW-DF2": 8.05, "RPBE": 7.38}, "top_over_the_free_atom_eV": {"r²SCAN+rVV10": -5.37, "HSE06+rVV10": -5.36, "rev-vdW-DF2": -5.15, "RPBE": -4.5}, "top_over_the_deepest_minimum_eV": {"r²SCAN+rVV10": 3.04, "HSE06+rVV10": 3.0, "rev-vdW-DF2": 2.89, "RPBE": 2.87}, "deepest_minimum_over_the_solid_metal_eV": {"r²SCAN+rVV10": -1.72}, "top_over_the_solid_metal_eV": {"r²SCAN+rVV10": 1.32}}, "agreement": {"barrier_from_above": "The 4 functionals span 0.36 eV (78% of r²SCAN+rVV10's value), and agree on the sign.", "binding_energy": "The 4 functionals span 1.02 eV (12% of r²SCAN+rVV10's value), and agree on the sign.", "top_over_the_free_atom": "The 4 functionals span 0.87 eV (16% of r²SCAN+rVV10's value), and agree on the sign."}, "landing_from_above": {"height_A": 1.35, "nearest_neighbours_A": {"S": [2.4, 2.48, 2.49, 2.53], "Pt": [2.56, 2.64, 2.84]}, "guest_hirshfeld_moment_muB": 0.0, "guest_bader_charge_e": 2.04, "sheet_bonds_opened": ["Pt–S from 2.39 to 3.46 Å", "Pt–S from 2.39 to 3.36 Å"], "largest_move_of_a_sheet_atom_A": 0.98, "cell_moment_muB": {"r²SCAN+rVV10": 0.0, "HSE06+rVV10": 0.0, "rev-vdW-DF2": 0.0, "RPBE": 0.0}, "highest_filled_and_lowest_empty_level_from_the_upper_vacuum_eV": {"r²SCAN+rVV10": [-5.28, -4.63], "HSE06+rVV10": [-5.62, -4.42]}}, "deepest_minimum": {"height_A": 0.33, "nearest_neighbours_A": {"S": [2.43, 2.43, 2.5, 2.57], "Pt": [2.51, 3.28, 3.28]}, "guest_hirshfeld_moment_muB": 0.0, "guest_bader_charge_e": 2.16, "sheet_bonds_opened": ["Pt–S from 2.39 to 4.38 Å", "Pt–S from 2.39 to 3.07 Å", "Pt–S from 2.39 to 3.43 Å", "Pt–S from 2.39 to 4.38 Å"], "largest_move_of_a_sheet_atom_A": 2.05, "cell_moment_muB": {"r²SCAN+rVV10": 0.0, "HSE06+rVV10": 0.0, "rev-vdW-DF2": 0.0, "RPBE": 0.0}, "highest_filled_and_lowest_empty_level_from_the_upper_vacuum_eV": {"r²SCAN+rVV10": [-6.03, -4.82], "HSE06+rVV10": [-6.39, -4.61]}}, "top_of_the_path": {"height_A": 0.0, "nearest_neighbours_A": {"S": [2.45, 2.45, 2.83, 2.83], "Pt": [2.55, 2.55, 3.09, 3.09]}, "guest_hirshfeld_moment_muB": 0.0, "guest_bader_charge_e": 2.16, "sheet_bonds_opened": ["Pt–S from 2.39 to 4.25 Å", "Pt–S from 2.39 to 3.23 Å", "Pt–S from 2.39 to 4.25 Å", "Pt–S from 2.39 to 3.23 Å"], "largest_move_of_a_sheet_atom_A": 1.33, "cell_moment_muB": {"r²SCAN+rVV10": 0.0, "HSE06+rVV10": 0.0, "rev-vdW-DF2": 0.0, "RPBE": 0.0}, "highest_filled_and_lowest_empty_level_from_the_upper_vacuum_eV": {"r²SCAN+rVV10": [-6.1, -5.07], "HSE06+rVV10": [-6.46, -4.89]}, "energy_of_bending_the_sheet_alone_eV": 7.71}, "path": {"about": "From above to below, in r²SCAN+rVV10, without the finer mesh. Energies count from the landing from above, and the images' include the smearing's entropy.", "steps": [{"minimum_eV": 0.0, "height_A": 1.35, "nearest_neighbours_A": {"S": [2.4, 2.48, 2.49, 2.53], "Pt": [2.56, 2.64, 2.84]}}, {"hop": "climbed", "top_eV": 0.19, "images_height_A": [1.35, 1.27, 1.12, 0.69, 0.33], "images_eV": [0.0, 0.19, -0.22, -1.86, -2.4], "images_cell_moment_muB": [0, 0, 0, 0, 0]}, {"minimum_eV": -2.4, "height_A": 0.33, "nearest_neighbours_A": {"S": [2.43, 2.43, 2.5, 2.57], "Pt": [2.51, 3.28, 3.28]}}, {"hop": "climbed", "top_eV": 0.52, "images_height_A": [0.33, 0.49, 0.58, 0.0, -0.47, -0.78, -0.48, -0.33], "images_eV": [-2.4, -1.72, -0.35, 0.52, 0.01, -0.84, -1.97, -2.4], "images_cell_moment_muB": [0, 0, 0, 0, 0, 0, 0, 0]}, {"minimum_eV": -2.4, "height_A": -0.33, "nearest_neighbours_A": {"S": [2.43, 2.43, 2.5, 2.57], "Pt": [2.52, 3.28, 3.28]}}, {"hop": "a copy of another by symmetry", "top_eV": 0.19, "images_height_A": [-0.33, -0.69, -1.12, -1.27, -1.35], "images_eV": [-2.4, -1.86, -0.22, 0.19, 0.0], "images_cell_moment_muB": [0, 0, 0, 0, 0]}, {"minimum_eV": 0.0, "height_A": -1.35, "nearest_neighbours_A": {"S": [2.4, 2.48, 2.49, 2.53], "Pt": [2.56, 2.64, 2.84]}}]}, "structures": {"about": "Cartesian positions in Å, from r²SCAN+rVV10, of the guest and of 24 of the sheet's atoms about its way.", "cell": [[14.094, 0.0, 0.0], [-7.047, 12.206, 0.0], [0.0, 0.0, 16.0]], "empty": ["Pt -0.88 1.53 0.00", "S 0.88 0.51 1.25", "S -0.88 -0.51 -1.25", "Pt -2.64 4.58 0.00", "S -0.88 3.56 1.25", "S -2.64 2.54 -1.25", "Pt 0.88 -1.53 0.00", "S 2.64 -2.54 1.25", "S 0.88 -3.56 -1.25", "Pt 2.64 1.53 0.00", "S 4.40 0.51 1.25", "S 2.64 -0.51 -1.25", "Pt 0.88 4.58 0.00", "S 2.64 3.56 1.25", "S 0.88 2.54 -1.25", "S -4.40 -2.54 1.25", "Pt -4.40 1.53 0.00", "S -2.64 0.51 1.25", "S -4.40 -0.51 -1.25", "S -4.40 3.56 1.25", "Pt -0.88 -4.58 0.00", "Pt -2.64 -1.53 0.00", "S -0.88 -2.54 1.25", "S -2.64 -3.56 -1.25"], "landing_from_above": ["Hf -0.60 -0.49 1.61", "Pt -1.01 1.59 0.04", "S 1.68 0.23 1.73", "S -0.81 -0.57 -0.91", "Pt -2.68 4.60 -0.10", "S -0.98 3.60 1.20", "S -2.89 2.71 -1.52", "Pt 1.19 -1.54 0.12", "S 2.87 -2.60 1.27", "S 0.81 -3.47 -1.09", "Pt 2.75 1.53 0.04", "S 4.59 0.51 1.16", "S 2.94 -0.36 -1.42", "Pt 0.86 4.54 0.00", "S 2.66 3.58 1.26", "S 0.83 2.42 -1.08", "S -4.57 -2.59 1.29", "Pt -4.46 1.59 -0.14", "S -2.85 0.57 1.42", "S -4.35 -0.52 -1.30", "S -4.45 3.59 1.12", "Pt -0.94 -4.56 0.14", "Pt -2.80 -1.57 0.17", "S -1.45 -2.81 1.77", "S -2.68 -3.53 -1.13"], "deepest_minimum": ["Hf -0.88 1.19 0.36", "Pt -0.88 2.30 -1.90", "S 1.11 0.42 1.52", "S -0.88 -0.70 -1.28", "Pt -2.68 4.56 -0.02", "S -0.88 3.59 1.28", "S -3.06 2.73 -1.56", "Pt 0.89 -1.56 0.11", "S 2.67 -2.57 1.35", "S 0.88 -3.54 -1.16", "Pt 2.67 1.51 0.01", "S 4.40 0.49 1.31", "S 2.64 -0.56 -1.18", "Pt 0.91 4.56 -0.02", "S 2.65 3.55 1.24", "S 1.30 2.73 -1.55", "S -4.43 -2.57 1.35", "Pt -4.43 1.51 0.01", "S -2.87 0.42 1.52", "S -4.40 -0.56 -1.18", "S -4.42 3.55 1.24", "Pt -0.88 -4.59 0.06", "Pt -2.65 -1.56 0.11", "S -0.88 -2.58 1.36", "S -2.64 -3.54 -1.16"], "top_of_the_path": ["Hf -1.76 0.00 0.00", "Pt -0.49 1.84 1.23", "S 1.02 0.16 1.31", "S -0.75 -0.81 -2.08", "Pt -2.64 4.61 0.11", "S -0.97 4.05 1.63", "S -2.69 2.45 -1.05", "Pt 0.87 -1.59 -0.31", "S 2.57 -2.52 1.07", "S 0.87 -3.68 -1.45", "Pt 2.66 1.47 0.12", "S 4.43 0.43 1.27", "S 2.69 -0.43 -1.36", "Pt 0.87 4.66 0.20", "S 2.68 3.56 1.42", "S 0.69 2.48 -0.67", "S -4.21 -2.48 0.67", "Pt -4.40 1.59 0.31", "S -2.78 0.81 2.08", "S -4.55 -0.16 -1.31", "S -4.40 3.68 1.45", "Pt -0.88 -4.61 -0.11", "Pt -3.03 -1.84 -1.23", "S -0.83 -2.46 1.05", "S -2.56 -4.04 -1.63"]}, "run_times": ["relaxation with r²SCAN+rVV10 in our DFT code (3 atoms): 8 s on 8 vCPUs (AMD EPYC).", "starting structures, relaxed by the learned potential PET-MAD-S 1.6 (48 atoms): 29 s on 4 vCPUs (AMD EPYC).", "r²SCAN+rVV10 relaxations in our DFT code, with searches for lower electronic states, 12 runs (48 to 49 atoms): 41 to 850 s each on 16 vCPUs (AMD EPYC, Intel Xeon).", "a search for resting places and paths, by the learned potential PET-MAD-S 1.6 (49 atoms): 582 s on 8 vCPUs (AMD EPYC).", "r²SCAN+rVV10 climbing elastic band in our DFT code, with a search for lower electronic states at its top, 4 runs (49 atoms): 260 to 625 s each on 16 vCPUs (AMD EPYC, Intel Xeon).", "single points in our DFT code, with searches for lower electronic states, by r²SCAN+rVV10, rev-vdW-DF2, RPBE, 5 runs (1 to 49 atoms): 104 to 1,048 s each on 16 vCPUs (AMD EPYC, Intel Xeon).", "HSE06+rVV10 single point in our DFT code, started from r²SCAN+rVV10's, with searches for lower electronic states, 4 runs (48 to 49 atoms): 26 to 37 s each on one H100.", "single points in our DFT code, with searches for lower electronic states, by r²SCAN+rVV10 (48 atoms): 562 s on 16 vCPUs (Intel Xeon).", "HSE06+rVV10 single point in our DFT code, started from r²SCAN+rVV10's, with searches for lower electronic states (1 atoms): 15 s on one H200.", "r²SCAN+rVV10 relaxation of the solid metal in our DFT code (2 atoms): 32 s on 8 vCPUs (AMD EPYC)."]}